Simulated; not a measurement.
{"formula": "La5Ni2Ge", "space_group": "I4/mcm", "property": "electric field gradients and quadrupole couplings", "method": {"name": "r²SCAN", "program": "our DFT code", "known_error": "In our tests on 74 crystals, 83 quadrupole couplings of various elements lay typically 10% from the measured ones, and within 25% four times in five, though small ones can be far off."}, "notes": ["The gradients are for atoms at rest. Vzz is the tensor's principal value of largest size. A coupling is the size of eQVzz/h, for the isotope's tabulated quadrupole moment Q (Stone, IAEA, INDC(NDS)-0833, 2021). A site's number counts its element's sites in the structure's order.", "The gradient at Ni is less sure than the known error says. In our repeats of gradients over 0.3 × 10²¹ V/m² that passed our other checks, our DFT code's and VASP's sizes differed by over a quarter at 17 of 48 sites of Ni and 12 of 44 of Ir, against 4% of all others."], "caution": "Some of these results are doubtful; see the notes after them.", "structure": {"cell": {"a": 8.013, "c": 13.272}, "sites": [["La", "4c", 0, 0, 0], ["La", "16l", 0.1615, 0.6615, 0.1408], ["Ni", "8h", 0.3778, 0.8778, 0], ["Ge", "4a", 0, 0, 0.25]], "relaxed_in": "r²SCAN", "starting_structure": "a calculated one from the Alexandria database"}, "values": {"sites": {"La1": {"Vzz_1e21_V_per_m2": -7.01, "asymmetry": 0.0, "Vzz_axis": "along c (towards a neighbouring Ge)", "isotope": "139La", "quadrupole_coupling_size_MHz": 34.9, "highest_NQR_line_MHz": 7.48}, "La2": {"Vzz_1e21_V_per_m2": 8.33, "asymmetry": 0.61, "Vzz_axis": "at 58° to its shortest bond (to Ni)", "isotope": "139La", "quadrupole_coupling_size_MHz": 41.5, "highest_NQR_line_MHz": 8.55}, "Ni": {"Vzz_1e21_V_per_m2": -4.71, "asymmetry": 0.01, "isotope": "61Ni", "quadrupole_coupling_size_MHz": 18.4, "highest_NQR_line_MHz": 9.22}, "Ge": {"Vzz_1e21_V_per_m2": -3.24, "asymmetry": 0.0, "isotope": "73Ge", "quadrupole_coupling_size_MHz": 15.4, "highest_NQR_line_MHz": 2.56}}}, "ground_state": {"method": "r²SCAN", "program": "our DFT code", "energy_above_hull_meV_per_atom": 34, "magnetic_order": "none"}, "notes_on_the_results": {"notes": ["At Ni and Ge, a coarser mesh of k-points may change the gradient by up to a quarter, or by 0.04 × 10²¹ V/m² where it is small."]}, "run_times": {"this_property": ["Our DFT code, r²SCAN single point with electric field gradients (16 atoms, 432 k-points): 21 s on 16 vCPUs (AMD EPYC).", "Our DFT code, r²SCAN single point with electric field gradients (16 atoms, 200 k-points): 23 s on 4 vCPUs (AMD EPYC).", "Together these used 7.1 vCPU-minutes."]}}